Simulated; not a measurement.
{"formula": "CaB2O4", "space_group": "Pccn", "property": "orbital make-up of the electronic states", "method": {"name": "r²SCAN, with Löwdin's projections of the states", "program": "our DFT code", "known_error": "In our tests on 61 crystals, our DFT code and VASP agreed within 0.05 eV on a centre and 1 point on a share nine times in ten, but another choice of orbitals often changes a share by 10 to 60% of itself, and typically moves a centre by 0.1 eV, or by 0.3 for an early metal's d and 0.7 for a metal's p."}, "notes": ["Our DFT code projects the states on free atoms' orbitals, made orthogonal by Löwdin's method, and our own script averages over energy, so counts and shares are approximate.", "A shell's centre is the mean energy of the middle 80% of its filled states, over all its element's atoms, and its marks are the means around their 10% and 90% points. Its count includes its share of the bonds, so a formally empty shell has one too.", "What a shell has below the lowest energy that is counted, as in the 2s bands of N, O and F, is left out, so its count can be short.", "Energies are from the valence-band top, and states are counted down to −12 eV. A shell may have gaps between its marks, so its centre is a mean and needn't be a level. Weight in a distant band can pull a mark far out, and the centre too.", "The shares of the highest filled and the lowest empty state are means over any states that are degenerate with them. Those within 0.3 eV can differ, since a flatter band nearby can outweigh that state.", "The empty d shell of Ca is projected on for the shares, and not for the counts.", "The d shell of Ca is wide enough to take in part of the neighbours' states, so its weight in the filled states can be too high.", "The remaining notes are on the crystal's structure and ground state.", "The gap in r²SCAN is typically 20 to 30% too narrow, by our tests."], "caution": "Some of these results are doubtful; see the notes after them.", "values": {"filled_shells": {"B 2p": {"electrons_per_atom": 1.1, "centre_eV": -4.72, "lower_mark_eV": -7.1, "upper_mark_eV": -2.3}, "O 2p": {"electrons_per_atom": 5.0, "centre_eV": -2.57, "lower_mark_eV": -6.6, "upper_mark_eV": -0.4}}, "shares_within_0.3_eV_of_the_valence_band_top_percent": {"O 2p": 96, "Ca 3d": 1, "B 2p": 1, "the rest": 2}, "shares_within_0.3_eV_of_the_conduction_band_bottom_percent": {"B 2p": 7, "Ca 3d": 5, "O 2p": 4, "the rest": 84}, "shares_of_the_highest_filled_state_percent": {"O 2p": 97, "Ca 3d": 1, "B 2p": 1, "the rest": 1}, "shares_of_the_lowest_empty_state_percent": {"B 2p": 5, "Ca 3d": 3, "O 2p": 2, "the rest": 89}}, "structure": {"cell": {"a": 8.361, "b": 13.825, "c": 5.008}, "sites": [["Ca", "8e", 0.1159, 0.1435, 0.1219], ["B", "8e", 0.0363, 0.6374, 0.8739], ["B", "8e", 0.2456, 0.5501, 0.1281], ["O", "8e", 0.1006, 0.6093, 0.1126], ["O", "8e", 0.1054, 0.1861, 0.6297], ["O", "8e", 0.1109, 0.6133, 0.6403], ["O", "8e", 0.2416, 0.0091, 0.8779]], "relaxed_in": "r²SCAN", "starting_structure": "a measured one from the Crystallography Open Database"}, "ground_state": {"method": "r²SCAN", "program": "our DFT code", "energy_above_hull_meV_per_atom": 0, "magnetic_order": "none"}, "notes_on_the_results": {"notes": ["The rest of the states lies in shells that aren't named, such as most elements' outer s, or in no orbital, as between the atoms. At the conduction-band bottom it is so large that the named shells are a poor description. Most metals' empty p shells aren't projected on, so their neighbours' counts and shares take in part of that weight."]}, "run_times": {"this_property": ["Our DFT code, r²SCAN single point with density of states, 2 runs (56 atoms, 45 k-points, 308-point k-mesh for the density of states): 63 to 71 s each on 16 vCPUs (AMD EPYC).", "Of these, the runs added for the analysis of the shells (methods run: r²SCAN) used 19 vCPU-minutes.", "Of these, the runs added for the analysis of the band edges (methods run: r²SCAN) used 17 vCPU-minutes.", "A calculation may also rest on runs that weren't added for it."]}}